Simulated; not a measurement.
{"formula": "Bi2Sn2S5", "space_group": "P-3m1", "property": "refractive index and optical absorption", "method": {"name": "r²SCAN with spin–orbit coupling, by independent particles, with the shift that would give HSE06's gap without the coupling, and without excitons, local fields or phonons", "program": "dft", "known_error": "In our tests it missed 15 measured gaps of compounds of Tl, Pb or Bi by 0.4 eV on average, mostly too low, and eight refractive indices were 4% too high."}, "notes": ["Each transition is smeared by 0.1 eV, which limits how well an onset is placed.", "Local fields would lower the index and the absorption most for light polarised perpendicular to its layers. In our tests on four layered semiconductors, that index less the one within the layers was 0.2 to 0.6 too high, so a large birefringence may be half the real one, and a small one many times too small or of the wrong sign.", "The remaining notes are on the crystal's structure and ground state.", "The ground state's two gaps alone don't show whether spin–orbit coupling has inverted the bands.", "Without spin–orbit coupling, the gap in r²SCAN+rVV10 of a compound of Pb, Bi or Po can be far wider than the real one, as it is in PbTe and Bi₂Te₃.", "With spin–orbit coupling a gap in r²SCAN+rVV10 is usually too narrow, unless the bands are inverted, so it needn't be nearer the real one than the gap without."], "caution": "Some of these results are doubtful; see the notes after them.", "values": {"refractive_index_at_long_wavelengths": 4.83, "electronic_permittivity": 23.3, "refractive_index_at_589_nm": 4.02, "refractive_index_at_589_nm_by_polarisation": {"across c": 3.98, "along c": 4.12}, "birefringence_at_long_wavelengths": 0.475, "birefringence_at_589_nm": 0.134, "abbe_number": null, "onset_of_direct_absorption_at_1_per_μm_eV": 0.52, "onset_above_band_gap_eV": 0.19, "onset_of_direct_absorption_at_10_per_μm_eV": 1.06, "direct_absorption_at_589_nm_per_μm": 33, "efficiency_of_an_ideal_solar_cell_0.5_μm_thick_by_direct_absorption_percent": 6.2}, "structure": {"cell": {"a": 4.047, "c": 16.063}, "sites": [["Bi", "2c", 0, 0, 0.3269], ["Sn", "2d", "1/3", "2/3", 0.1063], ["S", "1a", 0, 0, 0], ["S", "2d", "1/3", "2/3", 0.4142], ["S", "2d", "1/3", "2/3", 0.79]], "relaxed_in": "r²SCAN+rVV10", "starting_structure": "a calculated one, made by putting other elements into a structure from the Materials Project or the Crystallography Open Database and relaxing it with the learned potential PET-OMat"}, "ground_state": {"method": "r²SCAN+rVV10", "program": "dft", "energy_above_hull_meV_per_atom": 58, "magnetic_order": "none"}, "notes_on_the_results": {"notes": ["Every transition is moved up by 0.14 eV, which without the coupling would make the least direct gap 0.81 eV, as in HSE06. The coupling narrows r²SCAN's least direct gap by 0.28 eV, to 0.38 eV, which the shift makes 0.52 eV. It narrows r²SCAN's band gap by 0.40 eV, and the same change turns the 0.73 eV in HSE06 into 0.33 eV.", "All polarisations reach 1 per μm together, at 0.52 eV.", "Up to 8 eV, the mean ε₂, smoothed, has peaks of 8.6 at 0.6 eV, 19 at 1.7 eV and 26 at 3.2 eV.", "Light of 589 nm lies above the direct gap, so the index there is the real part of a complex one, which we haven't tested and which can change fast with the wavelength. The mean index rises by 0.3427 from 656 to 486 nm, for an Abbe number of 8.8, which doesn't count, since the crystal absorbs at or near those wavelengths.", "Sunlight (AM1.5G) offers 68.3 mA/cm² above the band gap of 0.33 eV, of which a film 500 nm thick on a mirror, with no reflection at its front, absorbs 65.9 by direct transitions. With only the radiative loss of a perfect absorber with that gap, a film's efficiency would be 6.2%.", "Without the coupling, by the same functional and shift, absorption would reach 1 per μm at 0.89 eV, which is 0.16 eV above its band gap of 0.73 eV; the spread between polarisations would be 0.16 eV; at 589 nm the absorption would be 42 per μm and the index 4.65; a film's efficiency would be 21.6%."]}, "run_times": {"this_property": ["r²SCAN single point, 2 runs (9 atoms): 5 s (72 k-points) and 11 s (225 k-points) on 4 vCPUs.", "r²SCAN single point with band energies, 3 runs (9 atoms, 144 k-points): from 7 s (bands at 30 k-points) to 16 s (bands at 96 k-points) on 4 vCPUs, summing to 38 s.", "HSE06 single point with band energies (9 atoms, 98 k-points, bands at 7 k-points): 25 s on 16 vCPUs (AMD EPYC).", "r²SCAN+SOC single point with band energies (9 atoms, 98 k-points, with a search for the band edges over many further k-points): 16 s on 16 vCPUs (AMD EPYC).", "r²SCAN+SOC ground state and band symmetries (9 atoms, 72 k-points): 25 s on 16 vCPUs (AMD EPYC).", "r²SCAN+SOC single point with independent-particle optics (9 atoms, 225 k-points, 6,075-point k-mesh for the optics, 84 empty bands): 46 min on 16 vCPUs (AMD EPYC).", "r²SCAN single point with independent-particle optics (9 atoms, 225 k-points, 6,075-point k-mesh for the optics, 42 empty bands): 3.4 min on 16 vCPUs (AMD EPYC).", "r²SCAN single point with independent-particle optics (9 atoms, 225 k-points, 42 empty bands): 2.7 min on 4 vCPUs (AMD EPYC).", "Together these used 14 vCPU-hours."]}}